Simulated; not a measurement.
{"material": "amorphous Al₀.₉La₀.₁O₁.₅ on GaN", "family": "amorphous insulators on GaN and silicon carbide", "design": {"channel": "GaN", "host": "Al", "guest": "La", "share": 0.1, "nitrogen": 0}, "what": "one cell of amorphous Al₀.₉La₀.₁O₁.₅", "formula": "Al43La5O72", "method": "Quenched from the melt with the learned potential PET-MAD, which also gave the vibrations, and relaxed with its cell in r²SCAN (our DFT code). The gap with vibrations is from one snapshot, so its difference from the gap at rest is noisy. A gap is at Γ. It passes over one filled level for every 20 anions, and up to as many empty ones that are spread over fewer than ten atoms. Our DFT code is version 0.2.0, and VASP is version 6.6.1, in our patched build r10. PET-MAD gives forces in two ways, as the gradient of its energy and by a quicker direct prediction, which needn't agree with it. This cell was quenched with the gradient, and the glasses in the method's own check against measurements with the direct forces. The optical permittivity is from r²SCAN in VASP.", "check_against_measurements": {"summary": "Barriers for holes were compared with 18 photoemission values from three groups, mostly of simple oxides on GaN. A change of insulator within one group's values was 0.63 eV off, against 1.03 eV for predicting no change, but among the metal oxides alone it was hardly better than predicting no change. Barriers for electrons failed the same check (1.6 eV off, no better than no change), and oxynitrides, the interface's own dipole and the other properties are unchecked.", "properties": {"barrier for holes": {"bar": "missed, with an error in a change of 0.63 eV, where 0.5 was allowed and predicting no change gives 1.03", "least_change_taken_as_resolved": "0.65 eV"}}, "failed": {"barrier for electrons": "an error in a change of 1.63 eV, against a bar of 0.50 and 1.60 for predicting no change"}}, "known_limit": "Against 12 measured cases on GaN and SiC, ten of this method's conduction edges were within about 0.8 eV, as often high as low. MgO's was about 3 eV too low, and that of an oxide of Al and Ti 1.5 eV too high. So a change in the barrier for electrons between insulators was no better than predicting none.", "caveats": ["By our own rule, a cell is partly crystallised if its cations' strongest Bragg peak is over half a perfect crystal's. Glassy ones have 0.15 to 0.4 of it, and some lie between.", "The hybrid's gaps of these glasses can miss those of real films by about 2 eV either way. Silica's is 9.9 eV against a measured 8.9 (Afanas'ev and Stesmans, 2000), and MgO's barriers on GaN are 2.3 eV for holes and 0.1 for electrons, against a measured 1.2 and 2.8 (Supardan and colleagues, 2019)."], "quench_ps": 13.8, "partly_crystallised": false, "density_g_cm3": 3.591, "optical_permittivity_zz": 2.949, "gap_ev": {"r2scan": 4.374, "hse06": 5.462, "dielectric_dependent_pbe0": 7.086, "dielectric_dependent_pbe0_with_vibrations": 6.682}, "cations": {"Al": {"anions_around": 4.558, "median_bond_angstrom": 1.809}, "La": {"anions_around": 7.2, "median_bond_angstrom": 2.521}}, "largest_force_left_ev_angstrom": 0.019, "structure_from_learned_potential": {"lattice_angstrom": [[11.192, 0.0, 0.0], [0.0, 11.192, 0.0], [0.0, 0.0, 11.192]], "sites_fractional": [["O", 0.8553, 0.5564, 0.8246], ["O", 0.6758, 0.8994, 0.1658], ["O", 0.8389, 0.0831, 0.8897], ["O", 0.9283, 0.755, 0.7459], ["O", 0.71, 0.3953, 0.0355], ["O", 0.1681, 0.1539, 0.9312], ["O", 0.3019, 0.0022, 0.5159], ["Al", 0.2145, 0.8715, 0.5554], ["La", 0.4508, 0.1223, 0.6566], ["O", 0.3856, 0.9918, 0.0914], ["O", 0.64, 0.7212, 0.3882], ["O", 0.0931, 0.1865, 0.1513], ["O", 0.8403, 0.3191, 0.6782], ["O", 0.9264, 0.3376, 0.9296], ["Al", 0.279, 0.8711, 0.0848], ["O", 0.1378, 0.9299, 0.1199], ["Al", 0.6459, 0.2458, 0.0737], ["Al", 0.0659, 0.7989, 0.8036], ["La", 0.9813, 0.7064, 0.2218], ["La", 0.0856, 0.4054, 0.5181], ["O", 0.4978, 0.4999, 0.9336], ["Al", 0.5532, 0.983, 0.0976], ["Al", 0.6173, 0.3925, 0.902], ["Al", 0.9434, 0.9562, 0.4503], ["Al", 0.6796, 0.0965, 0.8576], ["La", 0.548, 0.6937, 0.6055], ["Al", 0.5591, 0.8617, 0.8407], ["O", 0.1824, 0.8109, 0.4119], ["O", 0.1127, 0.3954, 0.0768], ["Al", 0.1546, 0.2093, 0.7797], ["Al", 0.1883, 0.2657, 0.0355], ["Al", 0.2921, 0.3738, 0.2513], ["O", 0.1621, 0.3588, 0.734], ["O", 0.6765, 0.2487, 0.2264], ["Al", 0.7109, 0.7805, 0.0596], ["La", 0.0604, 0.5109, 0.9023], ["Al", 0.1959, 0.005, 0.8754], ["O", 0.9023, 0.8768, 0.3164], ["O", 0.351, 0.4805, 0.1483], ["O", 0.5134, 0.0879, 0.233], ["Al", 0.0202, 0.1109, 0.605], ["O", 0.8908, 0.3457, 0.1957], ["Al", 0.0449, 0.3287, 0.2022], ["O", 0.9414, 0.5556, 0.0677], ["O", 0.1362, 0.7029, 0.9054], ["Al", 0.3916, 0.493, 0.444], ["O", 0.6396, 0.4631, 0.7517], ["O", 0.0473, 0.9413, 0.8738], ["O", 0.0448, 0.0475, 0.3451], ["Al", 0.367, 0.1178, 0.1827], ["Al", 0.4055, 0.0204, 0.3935], ["O", 0.4139, 0.3403, 0.7125], ["Al", 0.8008, 0.9606, 0.2345], ["Al", 0.3011, 0.4237, 0.7767], ["O", 0.9066, 0.0113, 0.1219], ["O", 0.4601, 0.7447, 0.8055], ["O", 0.5456, 0.0143, 0.8146], ["O", 0.6988, 0.2542, 0.8579], ["Al", 0.6135, 0.8756, 0.3962], ["O", 0.3681, 0.679, 0.0085], ["O", 0.2841, 0.5828, 0.7668], ["Al", 0.0531, 0.0398, 0.188], ["Al", 0.1744, 0.0769, 0.432], ["O", 0.3426, 0.7427, 0.5496], ["O", 0.8011, 0.5783, 0.5898], ["O", 0.6407, 0.0931, 0.0217], ["O", 0.7187, 0.498, 0.3248], ["Al", 0.405, 0.4018, 0.021], ["Al", 0.6612, 0.6327, 0.2595], ["O", 0.8398, 0.8271, 0.9671], ["O", 0.4539, 0.8752, 0.3622], ["O", 0.6955, 0.815, 0.7581], ["O", 0.0781, 0.9698, 0.5534], ["O", 0.8629, 0.8516, 0.5529], ["Al", 0.3871, 0.6342, 0.173], ["O", 0.2821, 0.3712, 0.9273], ["O", 0.1448, 0.3801, 0.3108], ["Al", 0.826, 0.5376, 0.4364], ["O", 0.5175, 0.4997, 0.5389], ["Al", 0.7425, 0.9186, 0.6374], ["O", 0.0056, 0.1717, 0.7465], ["O", 0.3018, 0.7666, 0.2041], ["Al", 0.8626, 0.4197, 0.0538], ["O", 0.8968, 0.3993, 0.4254], ["O", 0.2816, 0.8813, 0.9205], ["O", 0.78, 0.6972, 0.1783], ["Al", 0.6224, 0.15, 0.3464], ["O", 0.727, 0.2399, 0.4313], ["Al", 0.8044, 0.7123, 0.8459], ["O", 0.2853, 0.0881, 0.3128], ["O", 0.389, 0.6159, 0.3412], ["Al", 0.7813, 0.3406, 0.3179], ["O", 0.7047, 0.0068, 0.3551], ["Al", 0.7936, 0.4708, 0.711], ["O", 0.8867, 0.0954, 0.528], ["O", 0.244, 0.0825, 0.7425], ["O", 0.547, 0.6435, 0.1466], ["O", 0.0658, 0.6128, 0.6129], ["O", 0.3175, 0.2585, 0.1351], ["O", 0.7304, 0.0691, 0.6885], ["O", 0.6091, 0.2531, 0.622], ["Al", 0.9136, 0.9692, 0.9634], ["Al", 0.546, 0.3894, 0.6455], ["Al", 0.2259, 0.6417, 0.6232], ["Al", 0.3002, 0.7219, 0.8681], ["O", 0.13, 0.1959, 0.5277], ["Al", 0.7576, 0.1988, 0.5833], ["O", 0.9316, 0.6505, 0.4164], ["O", 0.186, 0.8, 0.697], ["Al", 0.328, 0.7626, 0.3709], ["O", 0.3856, 0.3588, 0.37], ["O", 0.2654, 0.5123, 0.5361], ["O", 0.61, 0.8905, 0.5542], ["Al", 0.9289, 0.6977, 0.5839], ["Al", 0.8695, 0.2349, 0.8255], ["O", 0.5655, 0.8502, 0.9963], ["O", 0.5102, 0.1131, 0.457], ["Al", 0.5244, 0.6509, 0.9753], ["O", 0.5147, 0.2929, 0.001], ["O", 0.6798, 0.6687, 0.9438]]}, "structure_after_r2scan": {"lattice_angstrom": [[11.369, 0.092, 0.323], [0.092, 10.873, -0.076], [0.323, -0.076, 11.257]], "sites_fractional": [["O", 0.8498, 0.5495, 0.8149], ["O", 0.6776, 0.9067, 0.1584], ["O", 0.8329, 0.085, 0.8996], ["O", 0.9326, 0.7556, 0.7505], ["O", 0.7089, 0.4023, 0.0391], ["O", 0.1846, 0.156, 0.9076], ["O", 0.2888, 0.0142, 0.4994], ["Al", 0.1999, 0.9101, 0.5877], ["La", 0.4522, 0.1016, 0.6535], ["O", 0.3872, 0.9853, 0.0937], ["O", 0.6432, 0.7276, 0.3983], ["O", 0.0984, 0.1727, 0.1373], ["O", 0.8396, 0.3133, 0.6684], ["O", 0.9231, 0.3343, 0.9226], ["Al", 0.2874, 0.854, 0.0911], ["O", 0.1361, 0.8969, 0.1278], ["Al", 0.6397, 0.2546, 0.0779], ["Al", 0.0649, 0.7933, 0.8121], ["La", 0.9797, 0.7015, 0.1998], ["La", 0.0856, 0.4237, 0.505], ["O", 0.4958, 0.5152, 0.937], ["Al", 0.5522, 0.9833, 0.1003], ["Al", 0.62, 0.4069, 0.9076], ["Al", 0.9422, 0.9507, 0.4464], ["Al", 0.6785, 0.1021, 0.8599], ["La", 0.5651, 0.6752, 0.6146], ["Al", 0.5631, 0.8625, 0.8425], ["O", 0.2069, 0.7807, 0.4815], ["O", 0.1025, 0.391, 0.0624], ["Al", 0.1493, 0.1971, 0.7582], ["Al", 0.1943, 0.2677, 0.0187], ["Al", 0.2877, 0.3765, 0.2455], ["O", 0.1641, 0.3535, 0.7298], ["O", 0.6733, 0.253, 0.2277], ["Al", 0.7096, 0.7743, 0.0618], ["La", 0.0532, 0.5052, 0.8828], ["Al", 0.1921, 0.996, 0.8695], ["O", 0.8971, 0.8741, 0.3169], ["O", 0.344, 0.4926, 0.1496], ["O", 0.5042, 0.0923, 0.2351], ["Al", 0.9998, 0.1209, 0.5943], ["O", 0.8897, 0.3384, 0.1885], ["Al", 0.0429, 0.3203, 0.1905], ["O", 0.9338, 0.5571, 0.0567], ["O", 0.1345, 0.6977, 0.9125], ["Al", 0.3993, 0.4846, 0.4446], ["O", 0.6345, 0.4632, 0.7444], ["O", 0.045, 0.9403, 0.8853], ["O", 0.0527, 0.0348, 0.3409], ["Al", 0.3656, 0.1236, 0.1721], ["Al", 0.4028, 0.0364, 0.3798], ["O", 0.4092, 0.3267, 0.7077], ["Al", 0.7958, 0.9545, 0.2369], ["Al", 0.2985, 0.423, 0.7683], ["O", 0.9091, 0.0044, 0.1259], ["O", 0.4671, 0.7405, 0.8199], ["O", 0.5511, 0.0178, 0.8149], ["O", 0.7005, 0.2634, 0.8575], ["Al", 0.6088, 0.8842, 0.4168], ["O", 0.3613, 0.7028, 0.0266], ["O", 0.287, 0.5863, 0.7621], ["Al", 0.0558, 0.0244, 0.1835], ["Al", 0.1712, 0.0898, 0.4194], ["O", 0.3886, 0.7243, 0.5637], ["O", 0.8064, 0.5791, 0.5859], ["O", 0.6293, 0.1001, 0.0208], ["O", 0.7251, 0.5037, 0.3269], ["Al", 0.3994, 0.4136, 0.0171], ["Al", 0.6579, 0.6379, 0.2661], ["O", 0.8377, 0.823, 0.9676], ["O", 0.4588, 0.8851, 0.378], ["O", 0.7004, 0.811, 0.762], ["O", 0.0606, 0.9724, 0.5552], ["O", 0.8637, 0.8459, 0.5539], ["Al", 0.3932, 0.6419, 0.1908], ["O", 0.2854, 0.3814, 0.9223], ["O", 0.1382, 0.3781, 0.296], ["Al", 0.8344, 0.5412, 0.4303], ["O", 0.521, 0.478, 0.5353], ["Al", 0.7466, 0.9169, 0.6446], ["O", 0.0002, 0.1661, 0.742], ["O", 0.3103, 0.7765, 0.2363], ["Al", 0.8605, 0.4155, 0.0505], ["O", 0.8979, 0.3944, 0.4159], ["O", 0.2828, 0.8834, 0.921], ["O", 0.7774, 0.7, 0.1813], ["Al", 0.6167, 0.1581, 0.3478], ["O", 0.7172, 0.2468, 0.4333], ["Al", 0.8044, 0.7096, 0.8463], ["O", 0.2825, 0.1038, 0.3039], ["O", 0.4096, 0.6134, 0.3488], ["Al", 0.7814, 0.3409, 0.3171], ["O", 0.6954, 0.0092, 0.3555], ["Al", 0.7896, 0.4669, 0.7024], ["O", 0.8785, 0.0973, 0.5107], ["O", 0.2242, 0.0497, 0.7183], ["O", 0.5497, 0.6545, 0.152], ["O", 0.0706, 0.6132, 0.6209], ["O", 0.3139, 0.2643, 0.121], ["O", 0.752, 0.0692, 0.6983], ["O", 0.6085, 0.2314, 0.634], ["Al", 0.9066, 0.969, 0.968], ["Al", 0.5451, 0.3747, 0.6479], ["Al", 0.2336, 0.6604, 0.6083], ["Al", 0.2993, 0.7207, 0.8702], ["O", 0.1143, 0.2041, 0.5213], ["Al", 0.7561, 0.1952, 0.5793], ["O", 0.9516, 0.6433, 0.4155], ["O", 0.1911, 0.8066, 0.7102], ["Al", 0.3493, 0.7621, 0.4021], ["O", 0.3786, 0.3552, 0.3582], ["O", 0.2678, 0.5145, 0.5305], ["O", 0.6113, 0.9049, 0.5723], ["Al", 0.9372, 0.6966, 0.5861], ["Al", 0.8647, 0.2312, 0.8219], ["O", 0.5662, 0.8478, 0.9973], ["O", 0.4997, 0.1257, 0.4558], ["Al", 0.521, 0.6704, 0.9777], ["O", 0.5154, 0.3066, 0.0061], ["O", 0.6808, 0.6624, 0.946]]}, "run_times": ["r²SCAN and HSE06 on the channel's crystal in our DFT code (4 atoms): 11 s on 16 vCPUs (Intel Xeon).", "melt and quench of the insulator on the channel with PET-MAD, 10 runs (302 atoms): 1,543 to 2,186 s each on 16 vCPUs (AMD EPYC).", "r²SCAN relaxation of the stack in our DFT code, 10 runs (392 atoms): 462 to 1,140 s each on 16 vCPUs (AMD EPYC, Intel Xeon).", "melt, quench and vibrations of the glass with PET-MAD, on its energy's gradient, 6 runs (120 atoms): 4,517 to 4,738 s each on 4 vCPUs (AMD EPYC).", "r²SCAN relaxation of the glass in our DFT code, 6 runs (120 atoms): 116 to 325 s each on 16 vCPUs (AMD EPYC, Intel Xeon).", "levels of the glass in our DFT code, once with HSE06 and twice with dielectric-dependent PBE0, 6 runs (120 atoms): 191 to 395 s each on 16 vCPUs (AMD EPYC, Intel Xeon)."]}